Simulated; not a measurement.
{"formula": "BaCoOS", "space_group": "Cmcm", "property": "core-level shift in X-ray photoemission", "of": {"line": "Co 2p", "reference": "CoTe₂, in space group 164"}, "method": {"name": "r²SCAN without spin–orbit coupling, with a core electron lifted to the lowest empty level on one atom in a supercell of 32 atoms, and the valence electrons relaxed (ΔSCF). Our own script subtracts the reference crystal's result", "program": "VASP 6.6.1, with our DFT code and pydefect 0.10.1 for a charged supercell's images", "known_error": "Our only tests on magnets were ten lines of Fe, Co, Ni, NiO, Co₃Sn₂S₂, CuBi₂O₄ and VN (to which r²SCAN gives moments), of which divalent Cu's lay 1.9 eV below the measured one with the electron lifted as here, and the others from 0.7 below to 0.4 above, while in ionic oxides without moments most lines were about 1 eV too high."}, "notes": ["Counted from the valence band's top, as the known error's measurements of such crystals are too, a shift tells as much of that top as of the atom's charge. Counted from the Fermi level, as most spectra are, the line would lie higher by up to that top's real distance from the conduction band. The top is r²SCAN's, whose error differs between kinds of state, so a small shift between two crystals with unlike tops may be the functional's.", "A positive shift is a higher binding energy than the reference's. The initial-state part is from the level's depth in the ground state, and the screening part is positive where the hole is screened less well than in the reference. Satellites, vibrations and surfaces are left out.", "The reference was calculated at its structure as relaxed in r²SCAN+rVV10.", "The remaining notes are on the crystal's structure and ground state.", "r²SCAN can choose the wrong magnetic order, or give one to a crystal that really has none.", "r²SCAN puts the magnetic metals Cr, Fe and Co too low in energy beside many of their compounds, so this crystal's energy above the hull may be too high."], "caution": "Some of these results are doubtful; see the notes after them.", "structure": {"cell": {"a": 3.961, "b": 12.708, "c": 6.089}, "sites": [["Ba", "4c", 0, 0.386, 0.25], ["Co", "4c", 0, 0.0939, 0.25], ["O", "4a", 0, 0, 0], ["S", "4c", 0, 0.6874, 0.25]], "relaxed_in": "r²SCAN", "starting_structure": "a calculated one from the Materials Project"}, "values": {"binding_energy_from_the_valence_band_top_eV": 778.7, "binding_energy_shift_eV": 0.64, "initial_state_part_eV": 0.33, "screening_part_eV": 0.31, "counted_from": "the valence band's top", "reference_counted_from": "the Fermi level"}, "ground_state": {"method": "r²SCAN", "program": "our DFT code", "energy_above_hull_meV_per_atom": 15, "magnetic_order": "antiferromagnetic"}, "notes_on_the_results": {"notes": ["The spins were started in the crystal's antiferromagnetic order. The reference, CoTe₂, is calculated with no moments allowed, so any shift includes what the moments themselves do. The calculated moment on Co, if it is real, would split the line into a multiplet. That is left out, since the level is averaged over both spins, so a spectrum's tallest peak may lie elsewhere. The hole changes its atom's valence moment from 2.2 to 1.3 μB. A real line then has satellites, and this is the energy of its best screened part.", "In r²SCAN, whose gaps are usually too narrow, the hole pulls an empty level down to the valence band, and electrons fall into it. That makes the energy less sure than usual. With the core electron taken out, the supercell's charge then spreads through that band, and a point charge's correction for its periodic images doesn't apply. So the energy is a neutral supercell's, in which the core electron stays, and which has no such correction. That stands for photoemission with the lowered level filled, since taking an electron from the valence band's top, far from the hole, costs nothing on this scale. If a real hole pulls such a level down too, its line has satellites, and this is the energy of its best screened part.", "The level's depth is from the crystal's own cell, and the screening part from two runs of the supercell with the same settings, with the hole and without. There the hole's atom is a species of its own, and the others may have softer PAW files. The neutral supercell was run beside a charged one, and is taken since its energy is lower than that one's with the correction. Its valence band's top is placed by a further run of the crystal's own cell, with the other atoms' PAW files.", "The remaining notes are on the crystal's structure and ground state.", "Without a U, the gap in r²SCAN of a compound with moments on an open d shell can be several times too narrow."]}, "run_times": {"this_property": ["Our DFT code, PBEsol+U DFPT permittivity and Born charges with their ground state (16 atoms, 60 k-points, further k-points of its own for the field's response, spin-polarised): 60 s on 16 vCPUs (Intel Xeon).", "pydefect, image-charge correction: 2 s on 4 vCPUs (AMD EPYC).", "Its runs, timed or not, include those on its reference."]}}